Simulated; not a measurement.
{"formula": "LaScO3", "space_group": "Pnma", "property": "point defect", "of": {"defect": "Mg on Sc's site"}, "method": {"name": "DD-RSH-CAM supercell at one k-point, with the atoms held where r²SCAN left them after a search in PBEsol, and corrected for its size", "program": "VASP 6.6.1, with our DFT code for the band gap and the permittivities, and pydefect 0.10.1 for the correction", "known_error": "Four deep acceptors' levels were 0.4 to 1.2 eV deeper than measured."}, "notes": ["Charges from +3 to −1 were calculated, in a supercell of 80 atoms whose images lie 11.4 Å apart. There, at one mean-value k-point, away from Γ, VASP relaxed twelve defect structures with PBEsol, and then, with r²SCAN, the best at each charge that the defect held. A relaxation stops, often at its first step in the second functional, once it is predicted to gain under 4 meV more in the first or 8 meV in the second, and that gain is counted. One that runs out of steps may have up to 50 meV left. The size correction (after Kumagai and Oba) uses a static permittivity of 29 to 31 by axis.", "This Mg has no valence electron left to give once the defect's charge is −1, so at +1 the further holes are on the host's atoms, some of which may have formed a new bond. Only the nearest neighbours are listed, so longer bonds may be left out.", "In our tests on nine oxides of Zn, Cd or main-group metals, DD-RSH-CAM's gap was always wider than the measured one, by 0.7 eV on average. So this gap may be too wide, and levels may lie nearer one edge or both than is given.", "The remaining notes are on the crystal's structure and ground state.", "The gap in r²SCAN is typically 20 to 30% too narrow, by our tests."], "caution": "Some of these results are doubtful; see the notes after them.", "values": {"host_band_gap_eV": 7.22, "stable_charges": [1, -1], "transition_levels": [{"charges": "+1/-1", "above_valence_band_eV": 1.44, "below_conduction_band_eV": 5.78}]}, "structure": {"cell": {"a": 5.796, "b": 8.097, "c": 5.678}, "sites": [["La", "4c", 0.0438, 0.25, 0.4891], ["Sc", "4a", 0, 0, 0], ["O", "4c", 0.4679, 0.25, 0.598], ["O", "8d", 0.2042, 0.5522, 0.7043]], "relaxed_in": "r²SCAN", "starting_structure": "a measured one from the Crystallography Open Database"}, "ground_state": {"method": "r²SCAN", "program": "our DFT code", "energy_above_hull_meV_per_atom": 0, "magnetic_order": "none"}, "notes_on_the_results": {"notes": ["VASP then ran DD-RSH-CAM on three of the defect's structures and on the perfect cell, with the atoms held. Those are the states that were stable in r²SCAN or might become so, and the hybrid hasn't tested any other charge. The valence-band top is the perfect cell's highest level, moved by r²SCAN's step from its k-point to the true top, and the gap of 7.2 eV is DD-RSH-CAM's by our DFT code. DD-RSH-CAM's share of exact exchange falls from 100% at short range to 22% at long range, which is the inverse of the crystal's electronic permittivity, and is half way between at 0.3 Å.", "As the Fermi level rises through the gap, the defect's charge goes from +1 to −1. (+1/−1) lies 1.44 eV above the valence-band top and 5.78 eV below the conduction-band bottom. It takes more than one electron at once (negative U), and there the charge 0 lies 0.12 eV higher.", "Counting from the valence-band top, the study from r²SCAN's energies, in HSE06's gap of 5.8 eV, has (+1/0) unsettled at 0.42 eV; (0/−1) at 0.69 eV. That puts (0/−1) 5.16 eV below HSE06's conduction-band bottom. That study's energy at a charge of 0 isn't plain r²SCAN's, whose self-interaction tends to spread a carrier. The trapped hole's energy is taken from its orbital, as calculated in the same structure without that carrier.", "At a charge of −1, it has 6 O at 2.11 Å, where Sc had 6 O at 2.11 Å. At a charge of +1, it has 6 O at 1.98 to 2.16 Å, where Sc had 6 O at 2.11 Å, and one O atom has moved 0.9 Å off its site.", "At a charge of +1, DD-RSH-CAM leaves a force of 1.1 eV/Å, net of any in the perfect cell, on an atom, so that state might gain up to some tenths of an eV by relaxing. With self-interaction taken out, the study in r²SCAN traps a hole 0.69 eV from the valence-band top, at a charge of 0. Methods can differ by half an eV or more on such a carrier, even on one structure.", "Much of the conduction-band bottom lies on La, whose 4f levels r²SCAN misplaces, so the defect's levels are less sure than usual."]}, "run_times": {"this_property": ["Our DFT code, r²SCAN DFPT permittivity and Born charges with their ground state (20 atoms, 36 k-points, further k-points of its own for the field's response): 14 s on 16 vCPUs (AMD EPYC).", "Our DFT code, RPA@r²SCAN dielectric matrix at one q-point with its ground state (20 atoms, 2 k-points, 1,112 empty bands, 150 eV screening cutoff): 23 s on 16 vCPUs (AMD EPYC).", "Our DFT code, DD-RSH-CAM single point (20 atoms, 24 k-points): 59 s on 16 vCPUs (AMD EPYC).", "Our DFT code, DD-RSH-CAM's screened stand-in single point with band energies (20 atoms, 24 k-points, bands at 4 k-points): 1.7 min on 16 vCPUs (AMD EPYC).", "Our DFT code, r²SCAN single point (20 atoms, 36 k-points): 10 s on 4 vCPUs (AMD EPYC).", "Our DFT code, HSE06 single point with band energies (20 atoms, 24 k-points, bands at 4 k-points): 71 s on 16 vCPUs (AMD EPYC).", "Our DFT code, r²SCAN single point with band energies (20 atoms, 90 k-points, bands at 4 k-points): 12 s on 4 vCPUs (AMD EPYC).", "Our DFT code, r²SCAN DFPT Γ-point phonons, permittivity and Born charges with their ground state (20 atoms, 36 k-points, further k-points of its own for the field's response): 31 s on 16 vCPUs (AMD EPYC).", "pydefect, finite-size charge corrections, 21 runs: 2 to 4 s each on 4 vCPUs, summing to 54 s.", "Its runs, timed or not, include those on the perfect crystal, and the semilocal search for the defect's structures."]}}